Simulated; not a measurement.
{"formula": "YF3", "space_group": "Pnma", "property": "band gap's change with temperature", "method": {"name": "the non-adiabatic theory of Allen, Heine and Cardona, with r²SCAN's electrons and harmonic phonons from displaced atoms in a supercell, and a learned potential's thermal expansion", "program": "VASP 6.6.1, with our DFT code for the Born charges, the electronic permittivity and the expansion's effect on the gap; UPET 0.3.1 for the learned potentials; phonopy 4.13.0 to test the phonons; and our own scripts for the force constants, the longest polar waves, Fröhlich's estimate and the expansion", "known_error": "In our tests on tetrahedral group IV, III–V and II–VI semiconductors, 12 slopes near 300 K were typically 12% off measurement, mostly too gentle, and 15 zero-point shifts 40% off (most against the values in Miglio et al., arXiv:2011.12765), mostly too large in size, but other crystals may err far more: in LiH the method missed nearly all of the gap's measured fall from 0 to 300 K."}, "notes": ["Each shift, and each change of the cell, is from the static crystal, whose atoms are at rest. A band edge's shift is positive upward in energy. The edges' wave vectors are the ground state's, and a real or warm crystal may order its valleys otherwise. Excitons, spin–orbit coupling and the phonons' anharmonicity are left out.", "The thermal expansion is by the quasi-harmonic approximation to first order, in the learned potential PET-OMAD, on a structure that the potential relaxed and DFT didn't. Its strains are put on the cell that is given, and DFT gives their effect on the gap.", "Such potentials' expansions are typically 10 to 20% off measurement, and sometimes far more, and they often err on which axis expands more.", "The phonons were calculated in one supercell, of 128 atoms and with one wave vector for its electrons, and interpolated to a mesh of 12×12×16, with a correction for longer polar waves.", "A broadening of the levels by 20 meV leaves the polar phonons' part of the slope unsure by about 20%, and usually too steep.", "Fröhlich's binding, αħω, is what the field of the polar phonons alone would give a carrier at its band edge, and is only for comparison. Its mass is the square of the mean of √m over directions and over the edge's bands, a polar phonon's energy from the edge.", "A band edge's k is in the reciprocal vectors of the cell that is given.", "The gap at 300 K is the ground state's gap plus the shift, so it has that gap's error.", "The remaining notes are on the crystal's structure and ground state.", "The gap of a halide in r²SCAN is typically 25 to 35% too narrow, by our tests."], "caution": "Some of these results are doubtful; see the notes after them.", "structure": {"cell": {"a": 6.376, "b": 6.863, "c": 4.377}, "sites": [["Y", "4c", 0.1311, 0.25, 0.062], ["F", "4c", 0.4774, 0.25, 0.9118], ["F", "8d", 0.1653, 0.5632, 0.8796]], "relaxed_in": "r²SCAN", "starting_structure": "a measured one from the Crystallography Open Database"}, "values": {"slope_at_300_K_meV_per_K": -2.22, "zero_point_shift_meV": -1162, "shift_at_300_K_meV": -1565, "change_from_0_to_300_K_meV": -403, "band_gap_at_300_K_in_r²SCAN_eV": 7.11, "by_vibrations_at_a_fixed_lattice": {"slope_at_300_K_meV_per_K": -1.88, "zero_point_shift_meV": -1101, "shift_at_300_K_meV": -1423}, "by_thermal_expansion": {"slope_at_300_K_meV_per_K": -0.34, "zero_point_shift_meV": -61, "shift_at_300_K_meV": -142}, "valence_edge_at_a_fixed_lattice": {"at": "the zone-boundary point k = (0, 0, 0.5)", "slope_at_300_K_meV_per_K": 1.03, "zero_point_shift_meV": 639, "shift_at_300_K_meV": 820}, "conduction_edge_at_a_fixed_lattice": {"at": "a point near k = (0, 0, 0.48)", "slope_at_300_K_meV_per_K": -0.84, "zero_point_shift_meV": -461, "shift_at_300_K_meV": -602}, "frohlich_coupling": {"hole": 15, "electron": 8.7}, "frohlich_binding_meV": {"hole": 840, "electron": 494}, "frohlich_mass_m_e": {"hole": 10, "electron": 3.6}, "mean_electronic_permittivity": 2.6, "mean_static_permittivity": 10.7, "mean_polar_phonon_meV": 56, "mean_phonon_meV": 34, "rms_displacement_along_one_axis_pm": {"F": {"0 K": 5.9, "300 K": 8.9}, "Y": {"0 K": 3.4, "300 K": 6.5}}, "volume_change_in_a_learned_potential_percent": {"0 K": 1.06, "300 K": 2.52}, "axes_change_at_300_K_in_a_learned_potential_percent": {"a": -0.11, "b": 0.27, "c": 2.35}}, "measured": ["Measured: electronic permittivity 2.289 (along a, 295 K, polarized infrared reflectance).", "Measured: electronic permittivity 2.453 (along c, 295 K, polarized infrared reflectance).", "Measured: static permittivity 9.723 (along b, 295 K, polarized infrared reflectance).", "Measured: static permittivity 15.8 (along c, 295 K, polarized infrared reflectance)."], "ground_state": {"method": "r²SCAN", "program": "our DFT code", "energy_above_hull_meV_per_atom": 0, "band_gap_eV": 8.67, "magnetic_order": "none"}, "notes_on_the_results": {"notes": ["A second learned potential, PET-MAD, gives its own expansion, likewise of a structure that it relaxed, which moves the gap by −50 meV at 0 K and −97 meV at 300 K, with a slope of −0.238 meV/K.", "Halving that mesh moves the shifts at 0 and 300 K by 1 and 0 meV, and the slope by 0.02 meV/K.", "Another valley lies close to the valence edge, and may shift differently.", "A hole couples so strongly that it may well trap itself, which this theory leaves out.", "An electron couples so strongly that it may well trap itself, which this theory leaves out.", "In VASP's runs for the vibrations, the gap between the wave vectors of the ground state's edges is 8.68 eV before any shift."]}, "run_times": {"this_property": ["Our DFT code, r²SCAN single point, 8 runs (16 atoms): from 8 s to 24 s (both of those: 192 k-points) on 4 vCPUs, summing to 91 s.", "Our DFT code, r²SCAN DFPT permittivity and Born charges with their ground state (16 atoms, 48 k-points): 70 s on 16 vCPUs (Intel Xeon).", "The learned potential PET-OMAD, relaxation, and quasi-harmonic phonons in supercells (16-atom unit cell): 4.1 min on 4 vCPUs (AMD EPYC).", "Our DFT code, r²SCAN single point with band energies, 11 runs (16 atoms, 48 k-points): from 3 s (bands at 4 k-points) to 28 s (bands at 55 k-points) on 4 vCPUs, summing to 2.2 min.", "The learned potential PET-MAD, relaxation, and quasi-harmonic phonons in supercells (16-atom unit cell): 3.5 min on 4 vCPUs (Intel Xeon)."]}}